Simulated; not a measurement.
{"material": "amorphous Hf₅₇Ta₂₂Nb₁₃Al₈ oxide", "family": "amorphous high-κ oxides", "design": {"base": "Hf", "second": "Ta", "second_percent": 22, "third": "Nb", "third_percent": 13, "fourth": "Al", "fourth_percent": 8, "nitrogen": 0}, "nominal_atomic_percent": {"Al": 2.55, "Hf": 18.18, "Nb": 4.15, "O": 68.1, "Ta": 7.02}, "method": "The learned potential PET-MAD-S 1.6 cooled 6 melts of about 101 atoms (starting temperature 3900 to 4400 K) at 86 to 98 K/ps, with its pressure corrected to DFT's, to 45% of their starting temperature, and then to 300 K in a few ps. r²SCAN+rVV10 then relaxed each glass's atoms and volume at 0 K. Springs kept the hot anions from pairing. So fast a quench leaves more disorder than a real glass has, and the composition may really crystallise or unmix. VASP then calculated the cells in r²SCAN+rVV10 at one k-point, without spin. A cell counts as relaxed if no force is over 0.15 eV/Å. A learned potential proposes how the ions follow a strain or a field, and directions in which it slides are pinned. That can leave one cell's modulus a fifth too high. The moduli are Voigt's averages, an upper bound. Neighbours are counted within 1.32 times the cation's usual distance to its three nearest anions, and their means are over the cations. The mean bond length averages each kind of bond's median. The formation energy is from the elements' crystals and molecules, whose runs had their own cutoff and k-meshes, with no correction. The electrons' responses are plain r²SCAN's. The spectrum is of independent electrons on a finer mesh, with the empty bands raised by HSE06's shift. Tauc's line is fitted where α is 30,000 to 200,000 per cm, and no gap is given where it ends well below the cells' lowest transitions. The index is at 633 nm, from ε∞ in a finite field, with that spectrum's dispersion.", "check_against_measurements": {"summary": "Against measurements on dense films and bulk glasses of oxides and oxynitrides, this method's mean error, and its root-mean-square error in a change, were: density 1% low and 5% (45 cases); Young's modulus 18% low and 21% (29 cases); index 1% high and 3% (34 cases); dielectric constant κ 3% low and 37% (76 cases); Tauc gap 13% low and 23% (31 cases, and 1 with no value). Over amorphous materials of all sorts, they were 1% high and 2% for 50 bond lengths, and 1% high and 13% for 53 coordination numbers. No formation energy or thermal conductivity was compared.", "properties": {"density": {"bar": "met", "least_change_taken_as_resolved": "12%"}, "Young's modulus": {"bar": "missed, with an error in a change of 21% (23% among films), against a bar of 11% and 64% for predicting no change", "least_change_taken_as_resolved": "26%"}, "refractive index": {"bar": "missed, with an error in a change of 4.1% among films, against a bar of 3.5% and 19% for predicting no change", "least_change_taken_as_resolved": "7%"}, "dielectric constant κ": {"bar": "missed, with an error in a change of 37% (45% among films), against a bar of 15% and 90% for predicting no change", "least_change_taken_as_resolved": "57%"}, "Tauc gap": {"bar": "missed, with an error in a change of 23%, against a bar of 9% and 39% for predicting no change", "least_change_taken_as_resolved": "26%"}, "mean bond length": {"bar": "missed, with an error in a change of 2.7% among films, against a bar of 2% and 22% for predicting no change", "least_change_taken_as_resolved": "4%"}, "mean coordination number": {"bar": "missed, with an error in a change of 13% (15% among films), against a bar of 10% and 69% for predicting no change", "least_change_taken_as_resolved": "17%"}}}, "density_g_per_cm3": {"mean": 8.06, "standard_error": 0.089, "cells": 6}, "youngs_modulus_gpa": {"mean": 127.085, "standard_error": 7.748, "cells": 6}, "refractive_index": {"mean": 2.122, "standard_error": 0.018, "cells": 4}, "static_dielectric_constant": {"mean": 20.943, "standard_error": 0.862, "cells": 4}, "tauc_gap_ev": {"mean": 4.297, "standard_error": 0.081, "cells": 4}, "mean_coordination": {"mean": 6.134, "standard_error": 0.065, "cells": 6}, "mean_bond_length_angstrom": {"mean": 2.048, "standard_error": 0.004, "cells": 6}, "formation_energy_ev_per_atom": {"mean": -3.386, "standard_error": 0.004, "cells": 6}, "reuss_lower_bound_on_youngs_modulus_gpa": 101.126, "neighbours": {"Al": {"O": {"number": 4.812, "median_distance_angstrom": 1.832}}, "Hf": {"O": {"number": 6.455, "median_distance_angstrom": 2.104}}, "Nb": {"O": {"number": 5.96, "median_distance_angstrom": 1.99}}, "O": {"Al": {"number": 0.186, "median_distance_angstrom": 1.832}, "Hf": {"number": 1.715, "median_distance_angstrom": 2.104}, "Nb": {"number": 0.36, "median_distance_angstrom": 1.99}, "Ta": {"number": 0.614, "median_distance_angstrom": 1.989}}, "Ta": {"O": {"number": 5.907, "median_distance_angstrom": 1.989}}}, "spectrum": {"note": "Near and below the gap it includes the defect states that so fast a quench leaves.", "photon_energy_ev": [3.3, 3.8, 4.3, 4.8, 5.3, 5.8, 6.3, 6.8, 7.3], "epsilon_2": [0.0, 0.0, 0.02, 0.26, 0.858, 1.873, 3.149, 3.976, 4.48]}, "notes_on_the_results": {"remarks": ["HSE06's highest filled and lowest empty levels at Γ, which may be a defect's, lie 4.51, 4.13, 4.48, 4.22 eV apart in the cells. It puts the six levels on each side of the gap 1.11 eV further apart, on average, than r²SCAN does.", "Tauc's line is fitted to the cells' mean r²SCAN spectrum of independent electrons, raised by that much, where α is 30,000 to 200,000 cm⁻¹. α first reaches 10,000 cm⁻¹ at 4.60 eV and 100,000 cm⁻¹ at 5.40 eV.", "The cells' own indices are 2.078, 2.142, 2.161, 2.106, and those cells' mean density is 8.119 g/cm³."]}, "run_times": ["melt and quench on the learned potential PET-MAD-S 1.6 (with VASP's single points, to correct its pressure), 6 runs (100 to 104 atoms): 5,969 to 7,683 s each on 4 vCPUs (AMD EPYC).", "r²SCAN+rVV10 relaxation in VASP, 6 runs (100 to 104 atoms): 350 to 3,023 s each on 16 vCPUs (AMD EPYC, Intel Xeon).", "r²SCAN response to a field in VASP, 4 runs (100 to 103 atoms): 1,113 to 2,575 s each on 16 vCPUs (AMD EPYC, Intel Xeon).", "r²SCAN+rVV10 force constants in VASP, 4 runs (100 to 103 atoms): 650 to 1,456 s each on 16 vCPUs (AMD EPYC).", "r²SCAN+rVV10 elastic constants in VASP, 6 runs (100 to 104 atoms): 898 to 2,102 s each on 16 vCPUs (AMD EPYC, Intel Xeon).", "HSE06 levels in VASP, 4 runs (100 to 103 atoms): 271 to 309 s each on 16 vCPUs (AMD EPYC).", "r²SCAN optical spectrum in VASP, 4 runs (100 to 103 atoms): 517 to 947 s each on 16 vCPUs (AMD EPYC, Intel Xeon)."]}